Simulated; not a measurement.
{"material": "amorphous Si₈₁Al₁₉ oxynitride with 48% N", "nominal_atomic_percent": {"Al": 7.49, "N": 29.07, "O": 31.5, "Si": 31.94}, "how_its_cells_were_made": "The learned potential PET-MAD-S 1.6 cooled 6 melts of about 102 atoms (starting temperature 3600 to 4200 K) at 80 to 91 K/ps, with its pressure corrected to DFT's, to 45% of their starting temperature, and then to 300 K in a few ps. VASP, in r²SCAN+rVV10 without spin, then relaxed each glass's atoms and volume at 0 K. Springs kept the hot anions from pairing. So fast a quench leaves more disorder than a real glass has, and the composition may really crystallise or unmix.", "cell": "Number 6 of 6. One cell's values scatter about the glass's.", "atoms_in_the_cell": {"Al": 7, "N": 29, "O": 31, "Si": 32}, "structure": {"method": "A learned potential's quench, last relaxed in r²SCAN+rVV10 by our DFT code.", "cubic_cell_side_angstrom": 10.514, "positions_angstrom": {"Al": [[0.01, 9.36, 7.92], [3.18, 4.07, 10.5], [2.57, 4.09, 5.14], [9.49, 7.13, 3.65], [1.61, 6.11, 9.74], [6.28, 6.09, 4.75], [4.25, 1.17, 0.92]], "N": [[3.5, 6.93, 7.69], [2.82, 7.07, 2.28], [4.36, 5.07, 0.96], [2.75, 7.26, 5.25], [9.02, 8.89, 4.17], [1.46, 5.06, 0.75], [10.38, 6.62, 2.1], [5.02, 2.52, 2.01], [6.82, 9.99, 7.66], [5.7, 7.05, 6.21], [5.17, 10.18, 1.5], [9.89, 1.08, 4.58], [0.32, 7.56, 7.33], [3.26, 0.73, 9.92], [7.53, 6.91, 3.46], [9.09, 3.58, 4.86], [7.58, 1.79, 6.13], [3.02, 7.2, 10.28], [0.52, 2.77, 2.55], [5.6, 7.39, 1.35], [10.13, 2.42, 7.22], [4.43, 2.96, 9.58], [7.1, 4.94, 5.99], [5.58, 5.08, 8.36], [7.88, 7.06, 7.99], [9.47, 4.29, 0.84], [3.17, 2.83, 3.99], [4.87, 1.07, 7.54], [6.76, 3.64, 0.21]], "O": [[2.73, 0.88, 2.21], [9.23, 9.01, 9.04], [6.92, 2.46, 8.48], [2.4, 2.91, 1.08], [8.08, 6.52, 0.72], [0.15, 6.68, 4.8], [6.85, 8.88, 9.99], [1.75, 9.54, 0.79], [4.97, 0.82, 4.09], [2.28, 2.16, 7.91], [4.21, 9.25, 6.37], [0.55, 2.86, 9.87], [4.75, 5.94, 3.87], [2.0, 9.06, 8.72], [3.7, 4.52, 6.41], [0.63, 0.44, 9.02], [10.27, 6.36, 9.64], [3.39, 9.33, 3.29], [8.37, 2.52, 2.47], [9.62, 5.08, 7.35], [6.83, 4.78, 2.26], [1.06, 4.17, 5.85], [6.04, 3.18, 4.43], [4.59, 9.07, 8.9], [0.72, 9.87, 3.01], [6.02, 9.07, 3.97], [2.1, 5.25, 3.62], [7.58, 9.11, 1.9], [9.57, 10.35, 6.83], [0.9, 9.24, 5.43], [2.66, 4.85, 8.92]], "Si": [[7.38, 3.38, 5.39], [9.27, 1.28, 6.21], [6.62, 6.02, 7.25], [0.56, 3.53, 0.89], [3.34, 8.05, 8.91], [10.1, 3.91, 6.31], [3.72, 1.74, 8.63], [4.02, 6.73, 1.06], [7.52, 8.7, 3.48], [1.46, 6.01, 2.2], [7.7, 8.77, 8.62], [5.53, 3.98, 1.38], [9.58, 6.59, 7.96], [3.24, 6.51, 3.82], [2.16, 9.84, 2.35], [4.12, 7.62, 6.26], [6.25, 8.99, 0.94], [9.65, 2.48, 3.59], [0.73, 2.05, 8.47], [1.05, 7.61, 5.75], [10.33, 9.93, 4.38], [8.02, 3.64, 1.32], [2.21, 2.41, 2.66], [5.1, 9.88, 7.58], [4.9, 9.99, 3.21], [6.95, 6.46, 1.89], [5.99, 3.58, 9.2], [6.63, 1.23, 7.45], [3.89, 5.26, 7.82], [4.83, 2.37, 3.7], [1.94, 10.26, 9.87], [9.61, 5.99, 0.69]]}}, "density": {"method": "The volume that VASP's r²SCAN+rVV10 gave after the learned potential's quench.", "known_error": "It was 4% from the measured density (root mean square) in 45 oxide glasses and dense films.", "g_per_cm3": 2.84}, "thermal_conductivity": {"method": "Calculated by the harmonic theory of Allen and Feldman, in r²SCAN+rVV10 without spin, by our plane-wave PAW DFT code. That relaxed the cell's atoms again at its volume, to 0.003 eV/Å, and found its force constants by perturbation theory, at 500 eV and Γ. They were interpolated to 4×4×4 wavevectors, with the long-ranged forces of the Born charges. A mode's diffusivity sums its couplings to the others by the heat flux, and we gave that sum's delta function a Gaussian's standard deviation of 1.7 meV, which is four spacings of the lower half of the modes. The modes have Bose–Einstein statistics, and the structure is frozen at every temperature. Anharmonicity, the long free paths of sound waves, any electrons' heat and a film's interfaces are left out.", "known_error": "It usually reads low, and it failed its check on films. For about 55 bulk oxide glasses at room temperature, it gave a median 0.8 of the measured value, and 0.65 to 1.1 for eight in ten. About a quarter of those were measured as diffusivities, which we multiplied by our own heat capacities. For 19 oxide and nitride films the median was 0.8 too, but that range was 0.5 to 1.6, and it predicted the changes between one laboratory's films no better than assuming none. In–Zn and In–Ga–Zn oxides read 0.45 to 0.75, and no oxide of Hf or Zr could be checked. Other temperatures are nearly unchecked, and the cold values can be much lower still, as Si₃N₄'s was at 100 K.", "cautions": ["Some of these results are doubtful; see the notes after them."], "at_300_k_w_per_m_k": 1.21, "along_x_y_and_z_at_300_k_w_per_m_k": [1.41, 1.15, 1.09], "by_temperature_w_per_m_k": {"100 K": 0.465, "150 K": 0.735, "200 K": 0.941, "250 K": 1.1, "300 K": 1.21, "400 K": 1.37, "500 K": 1.47, "600 K": 1.54}, "notes_on_the_results": {"cautions": ["In this cell, halving or doubling the Gaussian changes the value at 100 K by 10%."]}}, "dielectric_response": {"method": "Perturbation theory in r²SCAN+rVV10 by our DFT code, on a shifted 2×2×2 mesh, with the ions' part from the harmonic modes at Γ. One soft mode can dominate that part in a cell.", "known_error": "These weren't themselves checked against measurements. In 356 oxide cells both constants were a median 2% above those of a method in VASP, whose static constant erred by about 25% against measured oxides. That one was 1.6 to 1.8 times too high for five of nine films with much La or Zr, and only 0.4 to 0.6 of the four highest measured constants, those of Nb₂O₅, SrTa₂O₆, LaLuO₃ and a bismuth borate.", "electronic_dielectric_constant": 3.18, "static_dielectric_constant": 7.28, "mean_born_charges_e": {"Al": 2.84, "N": -2.24, "O": -1.9, "Si": 3.25}}, "run_times": ["r²SCAN+rVV10 relaxation, perturbation theory with a field and Allen–Feldman sums in our DFT code (99 atoms): 321 s on 16 vCPUs (AMD EPYC)."]}